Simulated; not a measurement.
{"formula": "La12In3Al", "space_group": "P4/mmm", "property": "Bader charges", "method": {"name": "r²SCAN, with Bader's analysis of the density", "program": "our DFT code", "known_error": "In our tests on over 100 crystals, our DFT code's and VASP's mean charges of an element differed by 0.01 e in the median, and by about 0.3 e at most, in perchlorates, where our DFT code's match a calculation with all the electrons."}, "notes": ["Sites are numbered by element in the order of the structure's list, and are given only where an element's atoms differ by 0.05 e or more.", "A Bader charge is not an oxidation state: in a salt it's usually smaller, and in an alloy it also counts how the atoms share the space.", "Our own script averages the atoms' charges, and gives any maximum of the density on a bond between two like atoms of a non-metal or metalloid to those atoms.", "Electrons between the atoms, as in an electride, count as an atom's unless the density has a maximum there."], "caution": "The crystal's structure or ground state is in some doubt; see the notes after the results.", "values": {"mean_charges_e": {"La": 0.57, "In": -1.72, "Al": -1.63}, "charges_of_unlike_sites_e": {"La1": 0.59, "La2": 0.48, "La3": 0.6, "La4": 0.57, "La5": 0.56}, "mean_basin_volumes_Å3": {"La": 29.8, "In": 40.7, "Al": 37.0}}, "structure": {"cell": {"a": 5.056, "c": 20.231}, "sites": [["La", "1a", 0, 0, 0], ["La", "1b", 0, 0, 0.5], ["La", "2g", 0, 0, 0.2532], ["La", "4i", 0, 0.5, 0.1262], ["La", "4i", 0, 0.5, 0.379], ["In", "1c", 0.5, 0.5, 0], ["In", "2h", 0.5, 0.5, 0.2517], ["Al", "1d", 0.5, 0.5, 0.5]], "relaxed_in": "r²SCAN", "starting_structure": "a calculated one from the Alexandria database"}, "ground_state": {"method": "r²SCAN", "program": "our DFT code", "energy_above_hull_meV_per_atom": 15, "magnetic_order": "ferromagnetic", "kind_of_order_is_decided_in_this_method": false}, "notes_on_the_results": {"notes": ["The remaining notes are on the crystal's structure and ground state.", "The magnetic order is undecided, since the lowest states are too close to rank with confidence. DFT often gives a metal weak moments that the real one lacks, so this one's may not be real."]}, "run_times": {"this_property": ["Our DFT code, r²SCAN single point with Bader charges (16 atoms, 484 k-points, spin-polarised): 2.4 min on 16 vCPUs (AMD EPYC)."]}}